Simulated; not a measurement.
{"formula": "Ca3Al2Si3O12", "space_group": "Ia-3d", "property": "the electronic and static permittivities, Born charges and optical vibrations at Γ", "method": {"name": "the dielectric response, starting from the crystal as relaxed in PBE0", "program": "our DFT code", "run_in": "PBE0", "as_run": ["Our DFT code calculated the response to a field and the vibrations at Γ by perturbation theory in PBE0, for the relaxed crystal. The force constants come from a coarser k-mesh than usual, and are corrected by the change that r²SCAN shows between the two."], "by_quantity": ["birefringence: PBE0, of the electrons alone, at long wavelengths; in size", "refractive index: PBE0, of the electrons alone, at long wavelengths"], "in_general": "Perturbation theory gives the electronic permittivity and, except in most magnets, the Born charges. Where it can't take the ground state's functional, another stands in. Harmonic vibrations give the ions' part. Against measurements, r²SCAN's electronic permittivity was typically 5% off (HSE06's 2%), at worst 31% high or 66% low, and the top frequency 3%. Across 120 crystals, r²SCAN's static permittivity was typically 4% off below 20, and 21% above. Our DFT code gives the electrons' response and force constants. A repeat uses VASP. Our own scripts take slopes where runs give only forces or Berry phases, impose symmetry and sum rules, find the modes, and apply Gonze and Lee's formulas."}, "notes": ["Our DFT code calculated the response to a field and the vibrations at Γ by perturbation theory in PBE0, for the relaxed crystal. The force constants come from a coarser k-mesh than usual, and are corrected by the change that r²SCAN shows between the two."], "structure": {"cell": {"a": 11.847}, "sites": [["Ca", "24c", 0.125, 0, 0.25], ["Al", "16a", 0, 0, 0], ["Si", "24d", 0.375, 0, 0.25], ["O", "96h", 0.0382, 0.0447, 0.6513]], "relaxed_in": "PBE0", "starting_structure": "a measured one from the Crystallography Open Database"}, "values": {"electronic_permittivity": 2.97, "static_permittivity": 8.7, "refractive_index": 1.724, "birefringence": 0, "lowest_optical_vibration_at_Γ_in_cm⁻¹": 150, "highest_vibration_at_Γ_without_the_longitudinal_shift_in_cm⁻¹": 1016, "highest_vibration_at_Γ_with_the_longitudinal_shift_in_cm⁻¹": 1016}, "notes_on_the_results": {"notes": ["Electronic permittivity ε∞, with the ions held: 2.97. Well below the gap and above the vibrations, the mean gives a refractive index of 1.724.", "Born charges in e, as means over directions: Ca +2.38 (principal values +2.08, +2.42 and +2.64), Al +3.20 (principal values +2.85, +3.37 and +3.37), Si +3.18, O −1.92 (principal values −2.48, −1.69 and −1.59).", "Static permittivity, with the ions free and the cell held: 8.74. Of the 5.77 that the ions add to the mean, 1.97 comes from the vibration at 435 cm⁻¹ (kinetic energy 50% Al, 32% O and 16% Ca), 1.15 from that at 387 cm⁻¹ (48% O and 42% Al) and 0.58 from that at 180 cm⁻¹ (41% O, 30% Ca, 15% Si and 15% Al). The lowest vibration that adds 0.1 or more is at 150 cm⁻¹ (75% Ca, 14% O and 11% Al), and adds 0.29. The polar vibrations' mean frequency, weighted by what each adds and taken over inverse squares, is 297 cm⁻¹.", "Optical vibrations at Γ, without the longitudinal shift, run from 150 to 1016 cm⁻¹, and number 237. The lowest one's kinetic energy is 75% Ca, 14% O and 11% Al, and the highest one's 60% O and 40% Si. With the field that a long polar wave brings, the polar vibrations reach 1008 cm⁻¹ at most, so the highest frequency is still the 1016 of one that isn't polar."]}, "run_times": {"this_calculation": ["Our DFT code, PBE0 DFPT Γ-point phonons with their ground state (80 atoms, 2×2×2 k-mesh): 1.7 h on 32 vCPUs (AMD EPYC).", "Our DFT code, r²SCAN DFPT Γ-point phonons with their ground state, 2 runs (80 atoms): 63 s (2×2×2 k-mesh) and 3.6 min (3×3×3 k-mesh) on 16 vCPUs (Intel Xeon).", "Our DFT code, PBE0 single point (80 atoms, 2×2×2 k-mesh): 46 s on 16 vCPUs (AMD EPYC).", "Our DFT code, PBE0 DFPT permittivity and Born charges with their ground state (80 atoms, 2×2×2 k-mesh): 4.8 min on 32 vCPUs (AMD EPYC).", "Together these used 58 vCPU-hours."]}}